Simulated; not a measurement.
{"formula": "SrOsO5", "space_group": "Cc", "property": "refractive index and optical absorption", "method": {"name": "r²SCAN by independent particles, moved to HSE06's gap, without excitons, local fields, phonons or spin–orbit coupling", "program": "dft", "known_error": "In our tests on 54 crystals with direct gaps over 1.2 eV, it missed the refractive index measured below the gap by 3% on average, while Abbe numbers were about a quarter too high, and absorption near the edge was often only half the measured."}, "notes": ["If p, d or f levels of Os form a band edge, spin–orbit coupling mixes them, which can brighten a weak or forbidden transition, though not one that parity forbids, and can shrink the spread between polarisations.", "The onsets share the error of HSE06's gap. In our tests on 13 compounds of Ru, Rh or Os without moments, to which it gave under 2.3 eV, HSE06's gap was always wider than the measured one, by 0.35 eV on average.", "Coordinates of k are in the reciprocal axes of the conventional cell.", "The remaining notes are on the crystal's structure and ground state.", "The gap in r²SCAN is typically 20 to 30% too narrow, by our tests."], "caution": "Some of these results are doubtful; see the notes after them.", "structure": {"cell": {"a": 6.154, "b": 8.93, "c": 7.471, "beta": 100.1}, "sites": [["Sr", "4a", 0, 0.1173, 0], ["Os", "4a", 0.0036, 0.484, 0.2166], ["O", "4a", 0.0026, 0.404, 0.0005], ["O", "4a", 0.1037, 0.3268, 0.354], ["O", "4a", 0.2264, 0.0607, 0.7497], ["O", "4a", 0.2815, 0.4412, 0.7656], ["O", "4a", 0.4072, 0.1683, 0.1547]], "relaxed_in": "r²SCAN", "starting_structure": "a calculated one from the Alexandria database"}, "values": {"refractive_index_at_long_wavelengths": 2.34, "electronic_permittivity": 5.47, "refractive_index_at_589_nm": 2.52, "refractive_index_at_589_nm_by_polarisation": {"along c": 2.32, "along b": 2.57, "perpendicular to the bc plane": 2.64}, "birefringence_at_long_wavelengths": 0.253, "birefringence_at_589_nm": 0.319, "abbe_number": 9.0, "onset_of_direct_absorption_at_1_per_μm_eV": 3.03, "onset_above_band_gap_eV": 0.2, "onset_of_direct_absorption_at_10_per_μm_eV": 3.52, "direct_absorption_at_589_nm_per_μm": 0, "efficiency_of_an_ideal_solar_cell_0.5_μm_thick_by_direct_absorption_percent": 3.9}, "ground_state": {"method": "r²SCAN", "program": "dft", "energy_above_hull_meV_per_atom": 45, "magnetic_order": "none"}, "notes_on_the_results": {"notes": ["Every transition is moved up by 1.02 eV, which makes the least direct gap 3.01 eV, as in HSE06. The band gap in HSE06 is 2.83 eV, and without phonons nothing is absorbed between the two.", "The transition across r²SCAN's least direct gap, at a point near k = (0.5, 0.46, −0.22), is forbidden or nearly so: its Kane energy 2|p|²/m is under 0.01 eV. No transition at that point up to 3.0 eV higher has a mean Kane energy of 1 eV.", "Some polarisation reaches 1 per μm at 3.01 eV, and at 3.18 eV all of them do, a spread of 0.17 eV. The first polarisation lies nearly perpendicular to the bc plane and the last at 12° from c, 83° apart.", "Up to 10 eV, the mean ε₂, smoothed by 0.1 eV, has peaks of 13 at 4.4 eV and 2.5 at 7.7 eV.", "Sunlight (AM1.5G) offers 2.9 mA/cm² above the band gap of 2.83 eV, of which a film 500 nm thick on a mirror, with no reflection at its front, absorbs 1.7 by direct transitions. With only the radiative loss of a perfect absorber with that gap, a film's efficiency would be 3.9%.", "Spin–orbit coupling, which is left out, narrows the least direct gap by 0.13 eV, and may move the onsets by as much.", "The remaining notes are on the crystal's structure and ground state.", "The crystal lies 45 meV per atom above another structure of this formula, one from our own calculations in space group Pbcm."]}, "run_times": {"this_property": ["HSE06 single point with band energies (14 atoms, 45 k-points, bands at 6 k-points): 36 s on 16 vCPUs (Intel Xeon).", "r²SCAN single point with independent-particle optics (14 atoms, 100 k-points, 120 bands, k·p interpolation between the k-points): 2.1 min on 4 vCPUs (Intel Xeon).", "r²SCAN single point with independent-particle optics (14 atoms, 100 k-points, 1 k-point for the optics, 41 empty bands): 73 s on 4 vCPUs (Intel Xeon).", "Together these used 23 vCPU-minutes."]}}